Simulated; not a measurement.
{"formula": "MgRhAs", "space_group": "P-62m", "property": "electric field gradients and quadrupole couplings", "method": {"name": "r²SCAN", "program": "dft", "known_error": "In our tests on 74 crystals, 83 quadrupole couplings of various elements lay typically 10% from the measured ones, and within 25% four times in five, though small ones can be far off."}, "notes": ["The gradients are for atoms at rest. Vzz is the tensor's principal value of largest size. A coupling is the size of eQVzz/h, for the isotope's tabulated quadrupole moment Q (Stone, IAEA, INDC(NDS)-0833, 2021). A site's number counts its element's sites in the structure's order."], "caution": "Some of these results are doubtful; see the notes after them.", "values": {"sites": {"Mg": {"Vzz_1e21_V_per_m2": 0.32, "asymmetry": 0.15, "isotope": "25Mg", "quadrupole_coupling_size_MHz": 1.55, "highest_NQR_line_MHz": 0.463}, "Rh": {"Vzz_1e21_V_per_m2": -2.38, "asymmetry": 0.46}, "As1": {"Vzz_1e21_V_per_m2": -5.94, "asymmetry": 0.0, "Vzz_axis": "along c", "isotope": "75As", "quadrupole_coupling_size_MHz": 44.7, "highest_NQR_line_MHz": 22.3}, "As2": {"Vzz_1e21_V_per_m2": -9.49, "asymmetry": 0.0, "Vzz_axis": "along c", "isotope": "75As", "quadrupole_coupling_size_MHz": 71.3, "highest_NQR_line_MHz": 35.7}}}, "structure": {"cell": {"a": 6.568, "c": 3.849}, "sites": [["Mg", "3f", 0.4196, 0, 0], ["Rh", "3g", 0.7576, 0, 0.5], ["As", "1a", 0, 0, 0], ["As", "2d", "1/3", "2/3", 0.5]], "relaxed_in": "r²SCAN", "starting_structure": "a calculated one from the Alexandria database"}, "ground_state": {"method": "r²SCAN", "program": "dft", "energy_above_hull_meV_per_atom": 59, "magnetic_order": "none"}, "notes_on_the_results": {"notes": ["By Löwdin's projections, As1's p orbital along the axis of Vzz holds 1.25 electrons, and the two across it 1.29 each on average; As2's p orbital along the axis of Vzz holds 1.64 electrons, and the two across it 1.40 each on average. These counts move charge from anions to cations, so they compare only between sites with like neighbours, and to about 0.03 electron. In our tests such counts followed large changes of a gradient, but not always those of about 10%.", "At Mg and Rh, a coarser mesh of k-points may change the gradient by up to a quarter, or by 0.04 × 10²¹ V/m² where it is small."]}, "run_times": {"this_property": ["r²SCAN single point with electric field gradients (9 atoms, 3,549 k-points): 27 s on 16 vCPUs (AMD EPYC).", "r²SCAN single point with electric field gradients (9 atoms, 1,700 k-points): 41 s on 4 vCPUs (AMD EPYC).", "r²SCAN single point (9 atoms, 832 k-points): 30 s on 4 vCPUs (AMD EPYC).", "Together these used 12 vCPU-minutes."]}}